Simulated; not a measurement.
{"material": "amorphous SiO₂/largely crystalline HfO₂ with an oxide layer of 75% Ta and 25% Zr", "family": "dipole layers between amorphous silica and largely crystalline hafnia", "design": {"dopant": "Zr", "codopant": "Ta", "share": 75}, "added_cations_1e14_per_cm2": {"Ta": 5.44, "Zr": 1.81}, "method": "Learned potentials made this structure. NEP89 quenched the two films, and PET-MAD relaxed them, and then, with every mass set to 25 u, melted the middle of the stack at 5000 K, held it at 3200 K for 4.5 ps, cooled it to 1400 K in 9 ps and then to 100 K, and relaxed it. r²SCAN at 500 eV (PAW, Γ point, dipole correction) then relaxed it for up to 12 steps, towards 0.12 eV/Å. Atoms tagged 0 stayed where the potentials put them, and those tagged 2 moved as one body. The undoped stacks' and crystalline oxides' values were calculated beforehand in the DFT code, with the same PAW files. A threshold shift is the vacuum step of a blank, which is the same stack with a layer of HfO₂, less this stack's.", "check_against_measurements": "This method missed its check: for six elements, differences between mean shifts were 0.32 V off, where 0.25 was allowed and predicting no change gives 0.44. That supports a large change's direction, and not its size. The other quantities are unchecked. No measured shift was compared for Zr.", "limits": "There is no silicon channel, gate metal or fixed charge, and the layer was put at the interface by hand. The potentials have no explicit long-range electrostatics. PET-MAD's energies favour large dipoles more than r²SCAN's do, so it probably exaggerates differences between layers. The slab's free faces can set its gap. The melt's height is fixed by an assumed volume for each oxide, which the added thickness mostly repeats.", "note": "This is one small glass. Its step scatters from glass to glass by 0.6 to 1.2 V, depending on the layer, so only the mean of many is a prediction. A state's shares are as the DFT code divides it among the atoms, and another division would give other shares.", "zero_of_the_shifts": "The blank only adds HfO₂ to HfO₂, which should shift nothing, yet its vacuum step lies 0.26 ± 0.05 V from that of the stack with no layer, for an unknown cause. So the zero of these shifts is unsure by about that much, and those from the blank were mostly more negative than the measured ones. This layer's mean shift is negative from the blank and positive from the stack with no layer, so the calculation doesn't show which way it moves a threshold.", "threshold_shift_of_all_cells_V": {"mean": -0.092, "standard_error": 0.071, "cells": 126, "mean_from_the_stack_with_no_layer": 0.18}, "r2SCAN": {"vacuum_step_hafnia_less_silica_eV": 1.095, "slab_gap_eV": 3.136, "highest_filled_state_shares": {"Si": 0.0, "O": 0.95, "Hf": 0.05, "Ta": 0.0, "Zr": 0.0}, "lowest_empty_state_shares": {"Si": 0.07, "O": 0.4, "Hf": 0.01, "Ta": 0.52, "Zr": 0.0}, "threshold_shift_V": -2.623, "largest_force_left_eV_per_angstrom": 0.073, "dopants": {"Ta": {"effective_coordination_number": 4.72, "oxygen_bond_angstrom": 1.912, "share_of_its_oxygens_on_Si": 0.19, "share_of_its_oxygens_on_Hf": 0.46}, "Zr": {"effective_coordination_number": 4.95, "oxygen_bond_angstrom": 2.048, "share_of_its_oxygens_on_Si": 0.3, "share_of_its_oxygens_on_Hf": 0.2}}, "Si_O_Si_bridges": 42, "oxygens_on_one_Si": 11, "O_O_bonds": 0}, "structure_from_the_learned_potentials": {"cell_angstrom": [10.5, 10.5, 30.0], "elements": "Si O O O O O O O O O Si O Si O O Si Si Si O O O O Si O O O O O Si O O Si O O O Si Si O O O O O O O O Si O Si O O Si Si Si O Si Si Si Si O O Si O O Si O O O Si O O Si O O O Hf Hf Hf O O Hf Hf O O O O Hf O O O Hf O O Hf O O O Hf O O Hf Hf Hf O Hf O O O O Hf O Hf O O O Hf Hf O O O O Hf O Hf O Hf O O O O Hf O O O O O O O Hf O O O O Hf Hf O O Ta O O O O Ta O Ta O O O O Ta O O Zr O O Ta O Zr O O O Ta", "tags": "101111111000101100001001001001001111110001001000101111111000110011000111211211111111222211121212121221211221222221112122212122121222112111211222111111111111111111111111111", "positions_angstrom": [[6.4, 4.356, 11.77], [1.604, 3.578, 8.801], [9.147, 1.37, 10.002], [0.912, 2.111, 10.894], [7.15, 5.719, 12.202], [7.917, 9.687, 9.985], [7.403, 0.464, 12.324], [5.95, 4.582, 10.221], [5.397, 9.864, 10.931], [5.848, 6.997, 9.163], [1.526, 3.075, 7.267], [8.261, 9.441, 5.536], [7.452, 1.918, 13.135], [1.726, 1.472, 7.202], [9.518, 6.786, 12.172], [2.63, 8.28, 18.69], [8.939, 3.014, 6.182], [4.393, 4.19, 7.209], [9.164, 0.213, 7.659], [5.529, 4.785, 6.151], [2.878, 0.428, 9.984], [5.599, 0.946, 6.365], [9.341, 0.075, 6.042], [8.785, 0.576, 18.546], [7.541, 5.536, 7.721], [2.897, 3.779, 6.604], [0.268, 4.922, 13.389], [0.413, 10.182, 5.78], [8.28, 0.438, 8.98], [1.775, 7.995, 15.139], [4.138, 5.215, 8.442], [7.196, 8.347, 6.168], [0.245, 4.687, 10.776], [7.283, 8.298, 12.009], [0.43, 9.996, 10.356], [10.359, 0.917, 11.006], [1.774, 9.761, 9.585], [5.058, 4.111, 12.583], [1.435, 9.415, 8.02], [3.192, 10.084, 6.132], [8.231, 4.339, 5.479], [6.22, 1.843, 14.149], [5.116, 2.912, 7.905], [6.744, 0.899, 8.695], [8.28, 6.774, 9.984], [7.1, 5.345, 6.161], [7.702, 2.66, 7.206], [7.386, 6.855, 8.664], [2.96, 8.619, 10.233], [7.171, 6.848, 5.481], [1.372, 3.568, 10.405], [4.966, 5.75, 9.689], [3.455, 3.95, 12.692], [7.343, 3.074, 11.99], [4.19, 9.957, 9.919], [8.036, 6.92, 11.589], [7.025, 9.744, 11.341], [1.708, 10.411, 6.763], [7.702, 8.119, 7.698], [9.097, 1.572, 5.391], [2.957, 7.351, 11.486], [1.466, 6.794, 11.572], [4.488, 10.1, 8.361], [6.295, 1.896, 7.503], [0.809, 0.727, 15.527], [3.026, 5.329, 13.442], [5.653, 8.899, 6.186], [4.717, 10.113, 6.752], [10.487, 3.394, 6.693], [2.741, 3.891, 11.224], [0.259, 5.758, 12.006], [4.017, 6.343, 10.841], [4.667, 5.98, 24.609], [10.123, 9.033, 17.039], [10.13, 9.54, 19.092], [6.106, 9.483, 23.082], [9.71, 2.656, 18.39], [9.77, 9.009, 14.221], [7.794, 4.373, 15.167], [7.636, 0.838, 20.488], [5.702, 7.615, 17.182], [1.136, 4.475, 18.802], [6.305, 2.557, 20.938], [6.306, 6.072, 21.011], [2.226, 5.982, 24.558], [0.856, 2.482, 23.077], [9.918, 9.482, 24.609], [4.991, 0.733, 22.791], [3.682, 5.921, 20.611], [5.005, 2.436, 19.179], [6.141, 9.198, 21.055], [10.24, 7.732, 22.794], [7.163, 0.669, 17.172], [4.992, 7.731, 22.796], [0.989, 5.717, 21.013], [10.242, 4.233, 22.793], [4.73, 7.572, 20.453], [2.226, 2.483, 24.55], [3.381, 1.134, 18.551], [8.772, 4.231, 24.186], [6.109, 2.482, 23.087], [7.592, 4.346, 20.404], [9.918, 5.982, 24.609], [7.746, 7.768, 20.539], [2.478, 5.647, 16.071], [4.992, 4.231, 22.795], [2.267, 0.73, 22.595], [0.283, 3.612, 16.576], [0.857, 5.983, 23.083], [2.226, 9.486, 24.556], [3.52, 4.23, 24.183], [7.477, 2.485, 24.565], [7.52, 4.228, 22.602], [6.238, 0.774, 19.08], [2.517, 4.363, 20.507], [10.313, 6.046, 19.487], [7.519, 0.738, 22.602], [2.699, 2.617, 16.352], [7.518, 7.732, 22.601], [4.667, 9.481, 24.606], [3.52, 0.73, 24.181], [8.725, 9.613, 20.625], [6.106, 5.981, 23.085], [9.039, 4.571, 18.818], [3.521, 7.73, 24.184], [7.476, 9.486, 24.556], [8.173, 2.664, 17.113], [2.27, 4.234, 22.597], [9.198, 7.729, 19.079], [8.771, 7.732, 24.185], [9.92, 2.481, 24.606], [10.24, 0.732, 22.791], [4.737, 7.258, 15.359], [0.839, 1.231, 18.441], [4.667, 2.48, 24.609], [3.63, 2.548, 20.659], [3.307, 8.973, 20.004], [2.143, 1.03, 20.328], [7.477, 5.983, 24.558], [1.078, 2.562, 20.905], [6.298, 7.662, 19.108], [2.269, 7.732, 22.6], [0.856, 9.482, 23.081], [8.772, 0.732, 24.185], [8.914, 2.211, 13.882], [2.244, 9.418, 17.585], [9.826, 0.456, 14.45], [6.748, 5.955, 16.993], [8.752, 2.525, 20.233], [3.576, 4.001, 18.478], [8.808, 5.986, 20.863], [3.178, 6.826, 14.591], [8.403, 0.348, 15.586], [2.198, 4.212, 17.194], [5.059, 4.118, 15.712], [1.216, 7.528, 18.855], [0.883, 9.945, 20.606], [9.845, 6.246, 15.759], [2.336, 0.688, 16.945], [6.351, 3.973, 18.756], [5.671, 2.093, 16.979], [4.502, 2.215, 15.106], [3.408, 7.91, 12.906], [3.902, 7.389, 18.18], [10.458, 7.989, 15.613], [3.218, 2.666, 13.601], [9.709, 4.324, 15.013], [6.434, 9.371, 16.815], [10.184, 0.506, 12.526], [3.714, 0.41, 15.74], [6.652, 4.11, 16.702]]}, "structure_after_r2SCAN": {"cell_angstrom": [10.5, 10.5, 30.0], "elements": "Si O O O O O O O O O Si O Si O O Si Si Si O O O O Si O O O O O Si O O Si O O O Si Si O O O O O O O O Si O Si O O Si Si Si O Si Si Si Si O O Si O O Si O O O Si O O Si O O O Hf Hf Hf O O Hf Hf O O O O Hf O O O Hf O O Hf O O O Hf O O Hf Hf Hf O Hf O O O O Hf O Hf O O O Hf Hf O O O O Hf O Hf O Hf O O O O Hf O O O O O O O Hf O O O O Hf Hf O O Ta O O O O Ta O Ta O O O O Ta O O Zr O O Ta O Zr O O O Ta", "tags": "101111111000101100001001001001001111110001001000101111111000110011000111211211111111222211121212121221211221222221112122212122121222112111211222111111111111111111111111111", "positions_angstrom": [[6.326, 4.348, 11.762], [1.604, 3.578, 8.801], [9.134, 1.401, 9.969], [0.913, 2.1, 10.873], [7.203, 5.641, 12.178], [7.911, 9.692, 9.987], [7.329, 0.4, 12.348], [5.907, 4.595, 10.21], [5.365, 9.838, 10.906], [5.848, 6.997, 9.163], [1.526, 3.075, 7.267], [8.261, 9.441, 5.536], [7.255, 1.883, 13.108], [1.726, 1.472, 7.202], [9.513, 6.824, 12.144], [2.285, 8.25, 18.591], [8.939, 3.014, 6.182], [4.393, 4.19, 7.209], [9.164, 0.213, 7.659], [5.529, 4.785, 6.151], [2.859, 0.431, 9.963], [5.599, 0.946, 6.365], [9.341, 0.075, 6.042], [8.515, 0.522, 18.461], [7.541, 5.536, 7.721], [2.897, 3.779, 6.604], [0.131, 4.877, 13.338], [0.413, 10.182, 5.78], [8.28, 0.438, 8.98], [1.482, 7.976, 15.021], [4.138, 5.215, 8.442], [7.196, 8.347, 6.168], [0.165, 4.647, 10.74], [7.214, 8.24, 11.955], [0.391, 10.014, 10.342], [10.326, 0.939, 11.0], [1.742, 9.772, 9.591], [4.97, 4.244, 12.577], [1.435, 9.415, 8.02], [3.192, 10.084, 6.132], [8.231, 4.339, 5.479], [5.976, 1.821, 14.052], [5.116, 2.912, 7.905], [6.744, 0.899, 8.695], [8.288, 6.756, 9.967], [7.1, 5.345, 6.161], [7.702, 2.66, 7.206], [7.386, 6.855, 8.664], [2.909, 8.618, 10.204], [7.171, 6.848, 5.481], [1.336, 3.57, 10.398], [4.938, 5.772, 9.697], [3.374, 4.004, 12.654], [7.147, 2.98, 11.906], [4.151, 9.935, 9.912], [8.025, 6.89, 11.577], [6.984, 9.707, 11.33], [1.708, 10.411, 6.763], [7.702, 8.119, 7.698], [9.097, 1.572, 5.391], [2.873, 7.34, 11.47], [1.399, 6.736, 11.441], [4.488, 10.1, 8.361], [6.295, 1.896, 7.503], [0.526, 0.667, 15.484], [2.849, 5.368, 13.35], [5.653, 8.899, 6.186], [4.717, 10.113, 6.752], [10.487, 3.394, 6.693], [2.716, 3.939, 11.155], [0.199, 5.726, 11.972], [3.996, 6.396, 10.828], [4.285, 5.944, 24.528], [9.782, 8.963, 16.925], [9.792, 9.43, 19.007], [5.724, 9.447, 23.001], [9.405, 2.602, 18.365], [9.457, 8.979, 14.115], [7.534, 4.325, 15.099], [7.298, 0.762, 20.429], [5.398, 7.607, 17.14], [0.84, 4.498, 18.695], [5.946, 2.513, 20.855], [5.935, 6.033, 20.926], [1.844, 5.946, 24.476], [0.474, 2.446, 22.996], [9.536, 9.446, 24.527], [4.609, 0.697, 22.71], [3.309, 5.897, 20.498], [4.69, 2.399, 19.12], [5.79, 9.188, 20.972], [9.858, 7.696, 22.713], [6.897, 0.642, 17.11], [4.61, 7.695, 22.714], [0.62, 5.674, 20.926], [9.86, 4.197, 22.712], [4.362, 7.55, 20.421], [1.844, 2.446, 24.469], [3.119, 1.055, 18.485], [8.39, 4.194, 24.105], [5.727, 2.446, 23.006], [7.252, 4.292, 20.346], [9.536, 5.945, 24.527], [7.386, 7.715, 20.471], [2.231, 5.628, 15.989], [4.61, 4.194, 22.713], [1.885, 0.693, 22.514], [-0.003, 3.589, 16.489], [0.475, 5.946, 23.001], [1.844, 9.449, 24.474], [3.138, 4.193, 24.102], [7.095, 2.448, 24.483], [7.138, 4.191, 22.52], [5.945, 0.75, 18.984], [2.16, 4.335, 20.437], [9.96, 6.004, 19.404], [7.137, 0.701, 22.521], [2.417, 2.589, 16.255], [7.136, 7.695, 22.52], [4.285, 9.445, 24.525], [3.138, 0.694, 24.099], [8.389, 9.546, 20.536], [5.724, 5.944, 23.003], [8.727, 4.504, 18.761], [3.139, 7.694, 24.103], [7.094, 9.449, 24.474], [7.881, 2.635, 17.067], [1.888, 4.197, 22.515], [8.817, 7.662, 18.979], [8.389, 7.695, 24.104], [9.538, 2.444, 24.525], [9.858, 0.695, 22.709], [4.491, 7.311, 15.289], [0.594, 1.292, 18.33], [4.285, 2.443, 24.528], [3.275, 2.517, 20.578], [2.957, 8.935, 19.907], [1.798, 1.012, 20.26], [7.095, 5.947, 24.476], [0.702, 2.532, 20.795], [5.919, 7.639, 19.058], [1.887, 7.695, 22.519], [0.474, 9.446, 23.0], [8.39, 0.695, 24.104], [8.708, 2.213, 13.832], [1.876, 9.396, 17.502], [9.568, 0.411, 14.4], [6.439, 5.937, 16.921], [8.395, 2.46, 20.164], [3.268, 3.934, 18.392], [8.445, 5.943, 20.776], [2.935, 6.833, 14.565], [8.104, 0.352, 15.479], [1.911, 4.184, 17.112], [4.795, 4.093, 15.628], [0.852, 7.525, 18.777], [0.534, 9.929, 20.482], [9.559, 6.204, 15.639], [2.066, 0.671, 16.903], [6.036, 3.938, 18.678], [5.399, 2.063, 16.886], [4.255, 2.156, 15.065], [3.229, 7.954, 12.879], [3.54, 7.381, 18.023], [10.16, 7.946, 15.496], [3.091, 2.69, 13.491], [9.453, 4.273, 14.927], [6.177, 9.342, 16.762], [10.09, 0.542, 12.501], [3.443, 0.376, 15.674], [6.376, 4.092, 16.639]]}, "run_times": ["melt and quench of 2 cells with the learned potential PET-MAD, 64 runs (171 atoms): 2,105 to 7,622 s each on 4 vCPUs (AMD EPYC, Intel Xeon).", "r²SCAN relaxation, 127 runs (171 atoms): 131 to 678 s each on 16 vCPUs (AMD EPYC, Intel Xeon).", "HSE06 single point, 4 runs (171 atoms): 549 to 724 s each on 16 vCPUs (AMD EPYC)."]}